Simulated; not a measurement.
{"series": "Xe through openings in monolayer h-BN", "what_changes": "the opening", "about": "These values are gathered from the members' own records, and the series may have further members that aren't given here. A pair of members is compared in the methods that have both. The methods disagree on it if two put it in opposite orders, each by more than any stated margin, and it's otherwise too close to tell if one is within that margin. Signs are counted likewise. A percentage is null where the mean size is within the margin. Agreement between methods doesn't show that they're right.", "quantities": [{"quantity": "the highest saddle on the lowest way through that was found, over the free gas and the empty sheet (negative where it's no barrier to a molecule that comes from the gas), in eV", "methods_and_checks": ["Plane-wave PAW DFT in VASP 6.6.1, on a neutral, free-standing sheet. r²SCAN+rVV10 (in TaS₂ and NbS₂, rev-vdW-DF2) relaxed the minima and paths, which the learned potential PET-MAD-S 1.6 proposed, and the other functionals are single points at its structures. Energies are static, with no zero-point terms. This kind missed four of its five marks against measurements, in r²SCAN+rVV10, one of them only for want of two rates. The barriers out of bilayer silica's cage for Ar, Kr and Xe are 1% under, 11% over and 22% over those that we infer from release temperatures on Ru (Zhong et al., Adv. Funct. Mater. 29, 1806583), so their rise from Ar to Xe is 57% too steep. Ten wells on graphene are 19% deeper in all than values scaled from graphite's, and neon's twice as deep. Three wells' heights are within 4%. Of twelve measured limits on rates through perfect sheets, ten are met, and for two we have no rate. We found no measured barrier for a known vacancy, boundary or hole, so those are unchecked. The search can miss a lower path or minimum. Eight random cases were searched again, harder and from another seed: seven gave the same within 2 meV, and one a top 16% higher. In cells 1.8 times as large, three cases on graphene and h-BN had tops and wells within 7%. The other functionals are at the main one's lattice constant, so part of their spread is strain. In graphene and h-BN, RPBE gains about 0.8 eV for each Å by which the sheet's bonds lengthen in all, which can be most of a low barrier, and rev-vdW-DF2 a third of that. On the chalcogenides that turns the relaxations' noise into up to 0.01 eV, or all of helium's well. "], "members": [{"member": "a four-atom hole (one N and its three neighbours) whose 6 rim atoms are replaced by O", "r²SCAN+rVV10": 3.2, "HSE06+D3(BJ)": 3.2, "rev-vdW-DF2": 3.06, "RPBE+D3(0)": 3.35}, {"member": "a six-atom hole (one ring) whose 6 rim atoms each carry one H", "note": "At the top the sheet's bonds are 0.72 Å longer in all than when it is empty. By a fit across our cases, that alone lowers RPBE+D3(0)'s value by about 0.6 eV, as the sheet isn't at its own lattice constant, so the spread here isn't that of the fully relaxed methods.", "r²SCAN+rVV10": 2.87, "HSE06+D3(BJ)": 2.93, "rev-vdW-DF2": 2.64, "RPBE+D3(0)": 2.54}, {"member": "a triangular nine-atom hole (six B and three N) whose 9 rim atoms each carry one H", "note": "At the top the sheet's bonds are 0.15 Å longer in all than when it is empty. By a fit across our cases, that alone lowers RPBE+D3(0)'s value by about 0.1 eV, as the sheet isn't at its own lattice constant, so the spread here isn't that of the fully relaxed methods.", "r²SCAN+rVV10": 0.37, "HSE06+D3(BJ)": 0.36, "rev-vdW-DF2": 0.36, "RPBE+D3(0)": 0.34}, {"member": "a ten-atom hole (two fused rings) whose 8 rim atoms each carry one H", "note": "At the top the sheet's bonds are 0.63 Å longer in all than when it is empty. By a fit across our cases, that alone lowers RPBE+D3(0)'s value by about 0.5 eV, as the sheet isn't at its own lattice constant, so the spread here isn't that of the fully relaxed methods.", "r²SCAN+rVV10": 0.6, "HSE06+D3(BJ)": 0.68, "rev-vdW-DF2": 0.47, "RPBE+D3(0)": 0.26}, {"member": "a 13-atom hole (the three rings about one B) whose 9 rim atoms each carry one H", "note": "In r²SCAN+rVV10 the top lies under the free gas, so it's a barrier only to a molecule that has settled in a well.", "r²SCAN+rVV10": -0.134, "HSE06+D3(BJ)": -0.146, "rev-vdW-DF2": -0.087, "RPBE+D3(0)": -0.143}, {"member": "a 16-atom hole (four rings, fused as in pyrene) whose 10 rim atoms each carry one H", "note": "In r²SCAN+rVV10 the top lies under the free gas, so it's a barrier only to a molecule that has settled in a well.", "r²SCAN+rVV10": -0.136, "HSE06+D3(BJ)": -0.173, "rev-vdW-DF2": -0.091, "RPBE+D3(0)": -0.116}, {"member": "a triangular 16-atom hole (ten B and six N) whose 12 rim atoms are replaced by O", "note": "In r²SCAN+rVV10 the path's images show no hump of over 0.02 eV, so no saddle was climbed."}], "agreement": {"margin": 0.05, "all methods": {"on_each_member's_sign": {"agree": 6, "disagree": 0}, "on_each_pair's_order": {"agree": 13, "disagree": 1, "too_close_to_tell": 1}}, "HSE06+D3(BJ) against r²SCAN+rVV10": {"on_each_member's_sign": {"agree": 6, "disagree": 0}, "on_each_pair's_order": {"agree": 14, "disagree": 0, "too_close_to_tell": 1}, "mean_difference": 0.0135, "mean_absolute_difference_as_percent_of_the_mean_size": 2.7, "mean_absolute_difference_in_changes_between_members_as_percent_of_their_mean_size": 3.1}, "rev-vdW-DF2 against r²SCAN+rVV10": {"on_each_member's_sign": {"agree": 6, "disagree": 0}, "on_each_pair's_order": {"agree": 14, "disagree": 0, "too_close_to_tell": 1}, "mean_difference": -0.0697, "mean_absolute_difference_as_percent_of_the_mean_size": 8.2, "mean_absolute_difference_in_changes_between_members_as_percent_of_their_mean_size": 7.9}, "RPBE+D3(0) against r²SCAN+rVV10": {"on_each_member's_sign": {"agree": 6, "disagree": 0}, "on_each_pair's_order": {"agree": 13, "disagree": 1, "too_close_to_tell": 1}, "mean_difference": -0.0898, "mean_absolute_difference_as_percent_of_the_mean_size": 12.0, "mean_absolute_difference_in_changes_between_members_as_percent_of_their_mean_size": 13.6}}}, {"quantity": "the lowest unbonded minimum that was found at the opening before any hump of the way through, from above, over the free gas and the empty sheet (negative where it binds), in eV", "methods_and_checks": ["Plane-wave PAW DFT in VASP 6.6.1, on a neutral, free-standing sheet. r²SCAN+rVV10 (in TaS₂ and NbS₂, rev-vdW-DF2) relaxed the minima and paths, which the learned potential PET-MAD-S 1.6 proposed, and the other functionals are single points at its structures. Energies are static, with no zero-point terms. This kind missed four of its five marks against measurements, in r²SCAN+rVV10, one of them only for want of two rates. The barriers out of bilayer silica's cage for Ar, Kr and Xe are 1% under, 11% over and 22% over those that we infer from release temperatures on Ru (Zhong et al., Adv. Funct. Mater. 29, 1806583), so their rise from Ar to Xe is 57% too steep. Ten wells on graphene are 19% deeper in all than values scaled from graphite's, and neon's twice as deep. Three wells' heights are within 4%. Of twelve measured limits on rates through perfect sheets, ten are met, and for two we have no rate. We found no measured barrier for a known vacancy, boundary or hole, so those are unchecked. The search can miss a lower path or minimum. Eight random cases were searched again, harder and from another seed: seven gave the same within 2 meV, and one a top 16% higher. In cells 1.8 times as large, three cases on graphene and h-BN had tops and wells within 7%. The other functionals are at the main one's lattice constant, so part of their spread is strain. In graphene and h-BN, RPBE gains about 0.8 eV for each Å by which the sheet's bonds lengthen in all, which can be most of a low barrier, and rev-vdW-DF2 a third of that. On the chalcogenides that turns the relaxations' noise into up to 0.01 eV, or all of helium's well. "], "members": [{"member": "a four-atom hole (one N and its three neighbours) whose 6 rim atoms are replaced by O", "r²SCAN+rVV10": -0.187, "HSE06+D3(BJ)": -0.203, "rev-vdW-DF2": -0.171, "RPBE+D3(0)": -0.147}, {"member": "a six-atom hole (one ring) whose 6 rim atoms each carry one H", "r²SCAN+rVV10": -0.17, "HSE06+D3(BJ)": -0.193, "rev-vdW-DF2": -0.154, "RPBE+D3(0)": -0.152}, {"member": "a triangular nine-atom hole (six B and three N) whose 9 rim atoms each carry one H", "r²SCAN+rVV10": -0.198, "HSE06+D3(BJ)": -0.24, "rev-vdW-DF2": -0.189, "RPBE+D3(0)": -0.2}, {"member": "a ten-atom hole (two fused rings) whose 8 rim atoms each carry one H", "r²SCAN+rVV10": -0.159, "HSE06+D3(BJ)": -0.191, "rev-vdW-DF2": -0.147, "RPBE+D3(0)": -0.148}, {"member": "a 13-atom hole (the three rings about one B) whose 9 rim atoms each carry one H", "r²SCAN+rVV10": -0.215, "HSE06+D3(BJ)": -0.246, "rev-vdW-DF2": -0.181, "RPBE+D3(0)": -0.202}, {"member": "a 16-atom hole (four rings, fused as in pyrene) whose 10 rim atoms each carry one H", "r²SCAN+rVV10": -0.179, "HSE06+D3(BJ)": -0.212, "rev-vdW-DF2": -0.161, "RPBE+D3(0)": -0.182}, {"member": "a triangular 16-atom hole (ten B and six N) whose 12 rim atoms are replaced by O", "r²SCAN+rVV10": -0.138, "HSE06+D3(BJ)": -0.165, "rev-vdW-DF2": -0.14, "RPBE+D3(0)": -0.153}], "agreement": {"margin": 0.02, "all methods": {"on_each_member's_sign": {"agree": 7, "disagree": 0}, "on_each_pair's_order": {"agree": 7, "disagree": 0, "too_close_to_tell": 14}}, "HSE06+D3(BJ) against r²SCAN+rVV10": {"on_each_member's_sign": {"agree": 7, "disagree": 0}, "on_each_pair's_order": {"agree": 12, "disagree": 0, "too_close_to_tell": 9}, "mean_difference": -0.0291, "mean_absolute_difference_as_percent_of_the_mean_size": 16.4, "mean_absolute_difference_in_changes_between_members_as_percent_of_their_mean_size": 31.6}, "rev-vdW-DF2 against r²SCAN+rVV10": {"on_each_member's_sign": {"agree": 7, "disagree": 0}, "on_each_pair's_order": {"agree": 9, "disagree": 0, "too_close_to_tell": 12}, "mean_difference": 0.0147, "mean_absolute_difference_as_percent_of_the_mean_size": 8.6, "mean_absolute_difference_in_changes_between_members_as_percent_of_their_mean_size": 39.9}, "RPBE+D3(0) against r²SCAN+rVV10": {"on_each_member's_sign": {"agree": 7, "disagree": 0}, "on_each_pair's_order": {"agree": 8, "disagree": 0, "too_close_to_tell": 13}, "mean_difference": 0.00886, "mean_absolute_difference_as_percent_of_the_mean_size": 8.2, "mean_absolute_difference_in_changes_between_members_as_percent_of_their_mean_size": 68.1}}}]}